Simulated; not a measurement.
{"material": "Fm-3m LaMg₃(110) on Fm-3m VN(100)", "family": "joints between two conductors", "design": {"substrate": "VN", "film": "LaMg3", "fit": 1}, "method": "One abrupt interface between two stoichiometric slabs in vacuum, at 0 K, with the film strained to the substrate. Indices are on the axes of each space group's standard setting. Each crystal was relaxed beforehand in r²SCAN+rVV10 in VASP. The learned potential PET-MAD ranked its faces and endings, and with D3 chose the arrangement, and but for magnetic metals and some other magnets set the film's thinning and inner displacements and each slab's far face, which DFT holds as they are. r²SCAN+rVV10 in our DFT code (PAW, 480 eV, dipole correction) relaxed up to 6 Å on each side of the interface, and the same atoms of each slab alone, for up to three pairs of endings. The values are those of the pair with the highest work of separation less the cost of its two cuts, which is the potential's less what the bare slabs gain in DFT.", "check_against_measurements": {"summary": "The works were compared with published values for 30 pairs. The 6 pairs of solid elements, whose values rest on estimated surface energies, were 0.27 J/m² off (root mean square), but the 24 of a metal on a carbide, nitride or boride, mostly measured as liquid drops and then raised by 28% (the median by which the solid metals' calculated surface energies exceed their liquids' measured surface tensions), were 1.3 J/m² too high on average, and their differences hardly beat predicting none (1.15 against 1.26 J/m²). The work functions of 41 faces, nearly all of elements, were 0.31 eV off, and 0.11 eV too low on average. Works between other compounds, and the distance, are unchecked. About a fifth of the library was added after this comparison: most of its magnets, ordered alloys and semimetals, every crystal of over 24 atoms, and those with Pr, Nd or a noble gas.", "properties": {"work of separation": {"bar": "missed, with an error in a change of 1.18 J/m², against a bar of 0.45 and 1.44 for predicting no change", "least_change_taken_as_resolved": "1.45 J/m²"}, "contact potential": {"bar": "missed, with an error in a change of 0.41 eV, against a bar of 0.30 and 0.82 for predicting no change", "least_change_taken_as_resolved": "0.45 eV"}}}, "warnings": ["Nothing tests whether the two crystals would react, or whether this interface could be grown. Other faces, endings or oxygen contents can give very different values."], "substrate": {"formula": "VN", "space_group": "Fm-3m", "lattice_lengths_A": [4.099, 4.099, 4.099], "face": "(100)", "cells_in_the_ending": 1, "outer_planes_before_relaxing": "VN, VN at 2.0 Å", "bare_work_function_eV": 3.71}, "film": {"formula": "LaMg3", "space_group": "Fm-3m", "lattice_lengths_A": [7.47, 7.47, 7.47], "face": "(110)", "cells_in_the_ending": 1, "outer_planes_before_relaxing": "LaMg₃, LaMg₃ at 2.6 Å", "note": "The lattice lengths are the unstrained crystal's, and the bare levels the strained film's.", "bare_work_function_eV": 3.66}, "fit": "2 cells of LaMg₃(110) on 9 of VN(100), with [1-12] along [011], in 75.6 Å² and 148 atoms; the film is strained by +0.8% and −4.9% in the plane and +1.4% along its normal", "values": {"work_of_separation_J_per_m2": 1.96, "shortest_distance_across_A": 2.11, "contact_potential_eV": -0.05}, "standard_errors": {}, "definitions": {"work_of_separation_J_per_m2": "The energy to part the interface into two relaxed slabs, with the film still strained.", "shortest_distance_across_A": "The shortest distance between an atom of the substrate and one of the film.", "contact_potential_eV": "The film's work function less the substrate's, on the bare faces that join."}, "search": ["the learned potential PET-MAD, with D3's dispersion, relaxed 32 placings, and has a work of separation of 2.04 J/m² for this one", "VN ends, before relaxing and in one cell of its face, in VN, VN at 2.0 Å", "LaMg₃ ends, before relaxing and in one cell of its face, in LaMg₃, LaMg₃ at 2.6 Å"], "other_endings": [], "bonding": "shortest distance across 2.11 Å (Mg–N, the film's atom first); contacts within 1.17 times their covalent radii and 0.7 Å of both atoms' shortest: Mg–N 6.6 per nm² at 2.11–2.34 Å, La–N 2.6 per nm² at 2.43 Å, Mg–V 7.9 per nm² at 2.93–3.10 Å", "structure": {"cell_A": [[-8.696, 0.0, 0.0], [-2.899, -8.696, 0.0], [0.0, 0.0, 38.4]], "symbols": "V N V N V N V N V N V N V N V N V N V N V N V N V N V N V N V N V N V N V N V N V N V N V N V N V N V N V N V N V N V N V N V N V N V N V N V N V N V N V N V N V N V N V N V N V N V N V N V N V N V N V N V N V N V N La Mg Mg Mg La Mg Mg Mg La Mg Mg Mg La Mg Mg Mg La Mg Mg Mg La Mg Mg Mg La Mg Mg Mg La Mg Mg Mg La Mg Mg Mg La Mg Mg Mg", "substrate_atoms": 108, "positions_from_the_learned_potential_A": [[-7.25, -4.35, 7.68], [-8.69, -2.9, 7.43], [-8.69, -5.8, 9.48], [-7.24, -4.35, 9.59], [-7.25, -4.35, 11.63], [-8.7, -5.8, 11.63], [-8.37, -5.82, 13.55], [-7.03, -4.36, 13.69], [-7.02, -4.33, 15.81], [-8.49, -5.82, 15.65], [-8.42, -5.91, 17.63], [-7.07, -4.38, 17.91], [-7.25, -1.45, 7.68], [-11.59, -8.69, 7.43], [-8.69, -2.9, 9.48], [-7.24, -1.45, 9.59], [-7.25, -1.45, 11.63], [-8.7, -2.9, 11.63], [-8.47, -2.88, 13.57], [-7.03, -1.52, 13.73], [-7.08, -1.53, 15.87], [-8.54, -2.95, 15.68], [-8.39, -2.9, 17.62], [-7.03, -1.47, 18.0], [-4.35, -4.35, 7.68], [-5.79, -2.9, 7.43], [-5.8, -5.8, 9.48], [-4.34, -4.35, 9.59], [-4.35, -4.35, 11.63], [-5.8, -5.8, 11.63], [-5.61, -5.93, 13.56], [-4.18, -4.41, 13.69], [-4.24, -4.43, 15.86], [-5.62, -5.87, 15.66], [-5.71, -5.75, 17.63], [-4.16, -4.36, 17.85], [-4.35, -1.45, 7.68], [-8.69, -8.69, 7.43], [-5.8, -2.9, 9.48], [-4.34, -1.45, 9.59], [-4.35, -1.45, 11.63], [-5.8, -2.9, 11.63], [-5.47, -2.9, 13.54], [-4.11, -1.46, 13.72], [-4.1, -1.43, 15.85], [-5.57, -2.91, 15.67], [-5.68, -2.92, 17.64], [-4.16, -1.52, 18.01], [-7.25, -7.25, 7.68], [-8.69, -5.79, 7.43], [-5.8, -0.0, 9.48], [-7.24, -7.25, 9.59], [-7.25, -7.25, 11.63], [-5.8, 0.0, 11.63], [-5.62, -0.11, 13.57], [-7.08, -7.33, 13.69], [-7.1, -7.33, 15.82], [-5.65, -0.03, 15.69], [-5.51, -0.1, 17.64], [-7.04, -7.3, 17.89], [-10.15, -4.35, 7.68], [-2.89, -2.9, 7.43], [-2.9, -5.8, 9.48], [-10.14, -4.35, 9.59], [-1.45, -4.35, 11.63], [-2.9, -5.8, 11.63], [-2.63, -5.75, 13.55], [-9.9, -4.37, 13.68], [-9.98, -4.47, 15.82], [-2.73, -5.78, 15.65], [-2.67, -5.85, 17.66], [-9.91, -4.36, 17.74], [-1.45, -1.45, 7.68], [-5.79, -8.69, 7.43], [-2.9, -2.9, 9.48], [-1.45, -1.45, 9.59], [-1.45, -1.45, 11.63], [-2.9, -2.9, 11.63], [-2.69, -3.01, 13.57], [-1.27, -1.48, 13.69], [-1.32, -1.47, 15.81], [-2.72, -2.97, 15.68], [-2.67, -2.77, 17.64], [-1.25, -1.49, 17.91], [-4.35, -7.25, 7.68], [-5.79, -5.79, 7.43], [-2.9, -0.0, 9.48], [-4.34, -7.25, 9.59], [-4.35, -7.25, 11.63], [-2.9, 0.0, 11.63], [-5.51, -8.65, 13.55], [-4.1, -7.27, 13.68], [-4.05, -7.22, 15.84], [-5.57, -8.68, 15.66], [-2.78, -0.09, 17.63], [-4.19, -7.3, 17.75], [-10.15, -7.25, 7.68], [-2.89, -5.79, 7.43], [-8.69, -0.0, 9.48], [-10.14, -7.25, 9.59], [-10.15, -7.25, 11.63], [0.0, 0.0, 11.63], [-8.41, -0.06, 13.55], [-9.95, -7.26, 13.69], [-10.0, -7.2, 15.85], [-8.49, -0.03, 15.68], [-8.53, -0.18, 17.64], [-9.93, -7.32, 17.86], [-4.15, -3.63, 30.79], [-7.05, -5.81, 30.6], [-4.25, -6.91, 30.96], [-4.04, -0.34, 30.97], [-5.6, -7.98, 28.24], [-2.7, -5.8, 28.22], [-8.56, -6.87, 28.13], [-5.54, -4.74, 28.14], [-4.16, -3.62, 25.54], [-7.05, -5.79, 25.54], [-4.2, -6.85, 25.54], [-4.11, -0.39, 25.54], [-5.51, -7.93, 22.78], [-2.7, -5.8, 22.99], [-8.45, -6.87, 23.03], [-5.64, -4.73, 23.02], [-4.11, -4.05, 20.3], [-7.05, -5.79, 20.42], [-4.42, -7.22, 19.8], [-4.18, -0.65, 20.2], [-9.94, -7.98, 30.79], [-1.25, -1.46, 30.6], [-7.15, -2.56, 30.96], [-9.84, -4.69, 30.97], [-8.5, -3.63, 28.24], [-5.6, -1.45, 28.22], [-2.76, -2.52, 28.13], [-8.44, -0.39, 28.14], [-9.95, -7.97, 25.54], [-1.26, -1.44, 25.54], [-7.1, -2.5, 25.54], [-9.91, -4.74, 25.54], [-8.58, -3.66, 22.78], [-5.6, -1.45, 22.94], [-2.78, -2.46, 22.88], [-8.42, -0.45, 22.89], [-9.98, -7.58, 20.32], [-1.25, -1.47, 20.22], [-7.01, -2.25, 20.18], [-9.68, -4.42, 19.81]], "relaxed_positions_A": [[-7.25, -4.35, 7.68], [-8.69, -2.9, 7.43], [-8.69, -5.8, 9.48], [-7.24, -4.35, 9.59], [-7.25, -4.35, 11.63], [-8.7, -5.8, 11.63], [-8.6, -5.85, 13.61], [-7.24, -4.36, 13.68], [-7.24, -4.31, 15.79], [-8.67, -5.82, 15.72], [-8.48, -5.82, 17.68], [-7.26, -4.28, 17.91], [-7.25, -1.45, 7.68], [-11.59, -8.69, 7.43], [-8.69, -2.9, 9.48], [-7.24, -1.45, 9.59], [-7.25, -1.45, 11.63], [-8.7, -2.9, 11.63], [-8.69, -2.76, 13.59], [-7.21, -1.51, 13.73], [-7.23, -1.5, 15.87], [-8.73, -2.92, 15.7], [-8.68, -2.83, 17.62], [-7.24, -1.42, 18.06], [-4.35, -4.35, 7.68], [-5.79, -2.9, 7.43], [-5.8, -5.8, 9.48], [-4.34, -4.35, 9.59], [-4.35, -4.35, 11.63], [-5.8, -5.8, 11.63], [-5.88, -5.93, 13.62], [-4.4, -4.41, 13.7], [-4.27, -4.36, 15.85], [-5.79, -5.8, 15.71], [-5.98, -5.81, 17.65], [-4.35, -4.34, 17.86], [-4.35, -1.45, 7.68], [-8.69, -8.69, 7.43], [-5.8, -2.9, 9.48], [-4.34, -1.45, 9.59], [-4.35, -1.45, 11.63], [-5.8, -2.9, 11.63], [-5.67, -2.97, 13.58], [-4.34, -1.46, 13.7], [-4.36, -1.46, 15.84], [-5.76, -2.93, 15.7], [-5.89, -2.84, 17.64], [-4.36, -1.49, 18.09], [-7.25, -7.25, 7.68], [-8.69, -5.79, 7.43], [-5.8, -0.0, 9.48], [-7.24, -7.25, 9.59], [-7.25, -7.25, 11.63], [-5.8, 0.0, 11.63], [-5.95, -0.06, 13.59], [-7.31, -7.33, 13.71], [-7.22, -7.29, 15.82], [-5.83, 0.01, 15.71], [-5.71, -0.09, 17.64], [-7.23, -7.35, 17.92], [-10.15, -4.35, 7.68], [-2.89, -2.9, 7.43], [-2.9, -5.8, 9.48], [-10.14, -4.35, 9.59], [-1.45, -4.35, 11.63], [-2.9, -5.8, 11.63], [-2.89, -5.62, 13.58], [-10.06, -4.33, 13.68], [-10.18, -4.45, 15.81], [-2.95, -5.83, 15.67], [-2.83, -5.74, 17.64], [-10.1, -4.34, 17.81], [-1.45, -1.45, 7.68], [-5.79, -8.69, 7.43], [-2.9, -2.9, 9.48], [-1.45, -1.45, 9.59], [-1.45, -1.45, 11.63], [-2.9, -2.9, 11.63], [-2.92, -3.0, 13.6], [-1.49, -1.43, 13.69], [-1.44, -1.41, 15.8], [-2.88, -2.91, 15.71], [-2.88, -2.77, 17.65], [-1.46, -1.46, 18.0], [-4.35, -7.25, 7.68], [-5.79, -5.79, 7.43], [-2.9, -0.0, 9.48], [-4.34, -7.25, 9.59], [-4.35, -7.25, 11.63], [-2.9, 0.0, 11.63], [-5.81, -8.57, 13.58], [-4.29, -7.24, 13.66], [-4.38, -7.32, 15.77], [-5.82, -8.73, 15.69], [-2.93, -0.08, 17.63], [-4.36, -7.26, 17.77], [-10.15, -7.25, 7.68], [-2.89, -5.79, 7.43], [-8.69, -0.0, 9.48], [-10.14, -7.25, 9.59], [-10.15, -7.25, 11.63], [0.0, 0.0, 11.63], [-8.64, -0.04, 13.6], [-10.18, -7.21, 13.69], [-10.2, -7.15, 15.83], [-8.64, -0.01, 15.71], [-8.75, -0.16, 17.65], [-10.14, -7.27, 17.85], [-4.32, -3.59, 30.86], [-7.23, -5.77, 30.67], [-4.43, -6.87, 31.03], [-4.22, -0.31, 31.03], [-5.77, -7.94, 28.31], [-2.87, -5.76, 28.29], [-8.73, -6.83, 28.2], [-5.71, -4.7, 28.2], [-4.33, -3.58, 25.6], [-7.23, -5.75, 25.6], [-4.37, -6.81, 25.6], [-4.29, -0.35, 25.6], [-5.75, -7.94, 22.85], [-2.88, -5.76, 22.93], [-8.68, -6.82, 23.02], [-5.78, -4.68, 23.03], [-4.34, -3.89, 20.25], [-7.23, -5.76, 20.49], [-4.56, -7.12, 19.86], [-4.33, -0.49, 20.2], [-10.12, -7.94, 30.86], [-1.43, -1.42, 30.67], [-7.32, -2.53, 31.03], [-10.02, -4.65, 31.03], [-8.67, -3.59, 28.31], [-5.77, -1.42, 28.29], [-2.93, -2.48, 28.2], [-8.61, -0.35, 28.2], [-10.13, -7.93, 25.6], [-1.43, -1.41, 25.6], [-7.27, -2.46, 25.6], [-10.08, -4.7, 25.6], [-8.71, -3.56, 22.85], [-5.78, -1.41, 22.91], [-2.97, -2.48, 22.9], [-8.6, -0.34, 22.9], [-10.13, -7.65, 20.25], [-1.44, -1.43, 20.26], [-7.24, -2.33, 20.18], [-9.89, -4.44, 19.91]], "largest_force_eV_per_A": 0.073}, "run_times": ["structure search with the learned potential PET-MAD and D3 (148 atoms): 227 s on 16 vCPUs (AMD EPYC).", "r²SCAN+rVV10 relaxation of a slab in our DFT code, 4 runs (40 to 148 atoms): 43 to 967 s each on 16 vCPUs (AMD EPYC, Intel Xeon).", "r²SCAN+rVV10 single point of a slab in our DFT code, 3 runs (40 to 148 atoms): 29 to 267 s each on 16 vCPUs (AMD EPYC, Intel Xeon)."]}